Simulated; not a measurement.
{"formula": "Sr3PdGa2", "space_group": "Pnma", "property": "Bader charges", "method": {"name": "r²SCAN, with Bader's analysis of the density", "program": "our DFT code", "known_error": "In our tests on over 100 crystals, our DFT code's and VASP's mean charges of an element differed by 0.01 e in the median, and by about 0.3 e at most, in perchlorates, where our DFT code's match a calculation with all the electrons."}, "notes": ["Sites are numbered by element in the order of the structure's list, and are given only where an element's atoms differ by 0.05 e or more.", "A Bader charge is not an oxidation state: in a salt it's usually smaller, and in an alloy it also counts how the atoms share the space.", "Our own script averages the atoms' charges, and gives any maximum of the density on a bond between two like atoms of a non-metal or metalloid to those atoms.", "Electrons between the atoms, as in an electride, count as an atom's unless the density has a maximum there."], "caution": "The crystal's structure or ground state is in some doubt; see the notes after the results.", "values": {"mean_charges_e": {"Sr": 1.27, "Pd": -1.34, "Ga": -1.24}, "charges_of_unlike_sites_e": {"Ga1": -1.53, "Ga2": -0.95}, "mean_basin_volumes_Å3": {"Sr": 23.7, "Pd": 31.4, "Ga": 41.3}}, "structure": {"cell": {"a": 12.715, "b": 4.446, "c": 13.109}, "sites": [["Sr", "4c", 0.0632, 0.25, 0.1202], ["Sr", "4c", 0.2051, 0.25, 0.7999], ["Sr", "4c", 0.3874, 0.25, 0.0529], ["Pd", "4c", 0.1229, 0.25, 0.3657], ["Ga", "4c", 0.2908, 0.25, 0.4852], ["Ga", "4c", 0.4601, 0.25, 0.8096]], "relaxed_in": "r²SCAN", "starting_structure": "a calculated one from the Alexandria database"}, "ground_state": {"method": "r²SCAN", "program": "our DFT code", "energy_above_hull_meV_per_atom": 56, "magnetic_order": "ferromagnetic", "kind_of_order_is_decided_in_this_method": false}, "notes_on_the_results": {"notes": ["The remaining notes are on the crystal's structure and ground state.", "The magnetic order is undecided, since no order with opposed spins was tried. DFT often gives a metal weak moments that the real one lacks, so this one's may not be real."]}, "run_times": {"this_property": ["Our DFT code, r²SCAN single point with Bader charges (24 atoms, 126 k-points, spin-polarised): 1.7 min on 16 vCPUs (AMD EPYC)."]}}